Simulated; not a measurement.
{"formula": "Fe2NiCu", "space_group": "Pmmm", "property": "magnetic ground state among collinear orders", "method": {"name": "r²SCAN", "program": "dft", "known_error": "On metals of V to Ni other than oxides and halides in our tests, it told rightly whether a magnet has a net moment or is an antiferromagnet in 82 of 96, made strong magnets' net moments 14% too large on average, and gave moments to 13 of 22 that have no magnetic order. Its competing phases and elements may have used any of our builds. Put on one zero, their energies agreed within 0.13 meV per atom in nine of ten, but about one magnetic run in fifty ended in another state."}, "notes": ["The moments are spins alone, and a site's is that within a sphere whose radius is about 0.4 of its atom's shortest bond.", "Moments that are too large can reverse the polarisation's sign, as they do in iron.", "r²SCAN puts the magnetic metals Cr, Fe and Co too low in energy beside many of their compounds, so one that has been made can seem unstable, most of all where that element is among its competing phases.", "In our tests r²SCAN made most magnetic metals' net moments too large, a few by over half. A weak moment can be several times too large, and even a large one may not be real."], "caution": "Some of these results are doubtful; see the notes after them.", "structure": {"cell": {"a": 2.512, "b": 3.655, "c": 4.985}, "sites": [["Fe", "2q", 0, 0, 0.2445], ["Ni", "1f", 0.5, 0.5, 0], ["Cu", "1h", 0.5, 0.5, 0.5]], "relaxed_in": "r²SCAN", "starting_structure": "a calculated one from the Alexandria database"}, "values": {"magnetic_order": "ferromagnetic", "kind_of_order_is_decided_in_this_method": true, "net_moment_μB_per_formula_unit": 6.44, "magnetisation_T": 1.64, "site_moments_μB": {"Fe": 2.92, "Ni": 0.8, "Cu": 0.1}, "spin_polarisation_at_fermi_level_percent": -44, "list_of_orders": [{"order": "parallel spins", "energy_meV_per_magnetic_atom": 0}, {"order": "spins opposed in none of the Fe–Fe pairs at 2.44 Å, none at 2.51 Å, all at 2.55 Å and none at 3.65 Å", "energy_meV_per_magnetic_atom": 84}, {"order": "spins opposed in none of the Fe–Fe pairs at 2.44 Å, none at 2.51 Å, none at 2.55 Å and all at 3.65 Å", "energy_meV_per_magnetic_atom": 116}, {"order": "spins opposed in all of the Fe–Fe pairs at 2.44 Å, none at 2.51 Å, none at 2.55 Å and none at 3.65 Å", "energy_meV_per_magnetic_atom": 125}]}, "ground_state": {"method": "r²SCAN", "program": "dft", "energy_above_hull_meV_per_atom": 70}, "notes_on_the_results": {"notes": ["By their coarse meshes of k-points, the list's energies can be several meV off.", "The polarisation is averaged over about 0.1 eV, and is negative since it favours the minority spin.", "This is the lowest state found from 18 collinear starts. The list's distances and energies, per Fe or Ni atom, are from rougher runs with fewer k-points, on the structure relaxed from parallel spins. With the two compared states relaxed and with the full k-points, the best other state of short period (spins opposed in none of the pairs at 2.44 Å, none at 2.51 Å, none at 2.55 Å and all at 3.65 Å) lies 115 meV per Fe or Ni atom higher. An order that turns over less often, as with two layers up and two down, or unevenly, as with one spin in four, lies closer to parallel spins, at +77 meV per Fe or Ni atom with the full k-points, but isn't counted as the best other state. The list leaves out further states, from +207 up."]}}